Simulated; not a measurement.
{"formula": "YMg2Ni2", "space_group": "I4/mmm", "property": "orbital make-up of the electronic states", "method": {"name": "r²SCAN, with Löwdin's projections of the states", "program": "our DFT code", "known_error": "In our tests on 61 crystals, our DFT code and VASP agreed within 0.05 eV on a centre and 1 point on a share nine times in ten, but another choice of orbitals often changes a share by 10 to 60% of itself, and typically moves a centre by 0.1 eV, or by 0.3 for an early metal's d and 0.7 for a metal's p."}, "notes": ["Our DFT code projects the states on free atoms' orbitals, made orthogonal by Löwdin's method, and our own script averages over energy, so counts and shares are approximate.", "A shell's centre is the mean energy of the middle 80% of its filled states, over all its element's atoms, and its marks are the means around their 10% and 90% points. Its count includes its share of the bonds, so a formally empty shell has one too.", "Energies are from the Fermi level, and states are counted down to −12 eV, or −17 for Y 4d. A shell may have gaps between its marks, so its centre is a mean and needn't be a level. Weight in a distant band can pull a mark far out, and the centre too.", "Densities of states are of both spins, and are converged to about 5%, except beside narrow peaks and in dips. Those at the Fermi level are averaged over about 0.1 eV, so beside a steep edge they take in its tail.", "The d shell of Y is wide enough to take in part of the neighbours' states, so its weight in the filled states and at the Fermi level can be too high."], "caution": "Some of these results are doubtful; see the notes after them.", "structure": {"cell": {"a": 4.002, "c": 11.392}, "sites": [["Y", "2a", 0, 0, 0], ["Mg", "4d", 0, 0.5, 0.25], ["Ni", "4e", 0, 0, 0.4017]], "relaxed_in": "r²SCAN", "starting_structure": "a calculated one from the Open Quantum Materials Database"}, "values": {"filled_shells": {"Y 4d": {"electrons_per_atom": 2.2, "centre_eV": -2.22, "lower_mark_eV": -4.1, "upper_mark_eV": -0.5}, "Ni 3d": {"electrons_per_atom": 9.0, "centre_eV": -1.74, "lower_mark_eV": -2.6, "upper_mark_eV": -0.9}}, "states_at_the_fermi_level_per_eV_per_atom": 0.62, "mean_states_per_eV_per_atom_in_ranges_from_the_fermi_level": {"−1.5 to 0 eV": 1.23, "−0.3 to 0 eV": 0.59, "0 to 0.3 eV": 0.61, "0 to 1.5 eV": 0.67}, "shares_at_the_fermi_level_percent": {"Ni 3d": 31, "Y 4d": 27, "the rest": 42}, "states_at_the_fermi_level_per_eV_per_atom_of_its_element": {"Y 4d": 0.83, "Ni 3d": 0.48}}, "ground_state": {"method": "r²SCAN", "program": "our DFT code", "energy_above_hull_meV_per_atom": 84, "magnetic_order": "none"}, "notes_on_the_results": {"notes": ["Within 1.5 eV of the Fermi level the density of states, per eV and atom and averaged over about 0.1 eV, is highest (3.55) at −1.15 eV. It stays above half of that from −1.48 to −1.02 eV. Within 1.5 eV of the Fermi level it is lowest (0.43) at −0.60 eV.", "The rest of the states lies in shells that aren't named, such as most elements' outer s, or in no orbital, as between the atoms. At the Fermi level it is so large that the named shells are a poor description. Most metals' empty p shells aren't projected on, so their neighbours' counts and shares take in part of that weight."]}, "run_times": {"this_property": ["Our DFT code, r²SCAN single point with density of states (5 atoms, 10×10×10 k-mesh, 17×17×17 k-mesh for the density of states): 42 s on 4 vCPUs (AMD EPYC)."]}}